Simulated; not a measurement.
{"formula": "Ta2MoTe6", "space_group": "C2/m", "property": "band gap", "method": {"name": "HSE06, without phonons or spin–orbit coupling, but for the values that name the coupling", "program": "dft", "known_error": "In our tests HSE06 closed several narrow gaps, of up to 0.3 eV, and an optical one of 0.75 eV. A zero can also be false where the real crystal has a lower symmetry."}, "notes": ["The calculation keeps the crystal's symmetry, so it could miss a gap that needs orbitals or charges to order, or atoms to pair."], "structure": {"cell": {"a": 17.672, "b": 3.644, "c": 8.149, "beta": 112.21}, "sites": [["Ta", "4i", 0.3566, 0, 0.7224], ["Mo", "2a", 0, 0, 0], ["Te", "4i", 0.1677, 0, 0.0539], ["Te", "4i", 0.1769, 0, 0.561], ["Te", "4i", 0.4895, 0, 0.2515]], "relaxed_in": "r²SCAN+rVV10", "starting_structure": "a calculated one from the Alexandria database"}, "values": {"band_gap_eV": 0.0, "band_gap_with_spin_orbit_eV": 0.0}, "ground_state": {"method": "r²SCAN+rVV10", "program": "dft", "energy_above_hull_meV_per_atom": 21, "band_gap_eV": 0.0, "band_gap_with_spin_orbit_eV": 0.0, "magnetic_order": "none"}, "notes_on_the_results": {"notes": ["The valence and conduction bands overlap, by at least 0.32 eV.", "When HSE06 is made self-consistent with spin–orbit coupling, any gap is still under 0.05 eV."]}, "run_times": {"this_property": ["HSE06 single point with band energies (9 atoms, 80 k-points, bands at 7 k-points): 33 s on 16 vCPUs (AMD EPYC).", "HSE06 single point (9 atoms, 80 k-points): 31 s on 16 vCPUs (AMD EPYC).", "HSE06+SOC single point with band energies (9 atoms, 80 k-points, bands at 3 k-points): 3.9 min on 32 vCPUs (AMD EPYC).", "Together these used 2.4 vCPU-hours."]}}